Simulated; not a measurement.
{"formula": "Y3(BO3)S3", "space_group": "P-1", "property": "refractive index and optical absorption", "method": {"name": "r²SCAN by independent particles, moved to HSE06's gap, without excitons, local fields, phonons or spin–orbit coupling", "program": "dft", "known_error": "In our tests on 54 crystals with direct gaps over 1.2 eV, it missed the refractive index measured below the gap by 3% on average, while Abbe numbers were about a quarter too high, and absorption near the edge was often only half the measured."}, "notes": ["The onsets share the error of HSE06's gap. In our tests on 150 semiconductors to which it gave 1 to 4 eV, HSE06 missed the measured gap by 0.3 eV on average, and was up to about 1 eV too narrow in ionic ones.", "The remaining notes are on the crystal's structure and ground state.", "The gap in r²SCAN is typically 20 to 30% too narrow, by our tests."], "values": {"refractive_index_at_long_wavelengths": 2.29, "electronic_permittivity": 5.24, "refractive_index_at_589_nm": 2.39, "refractive_index_at_589_nm_by_polarisation": {"at 12° from c": 2.35, "at 16° from a": 2.39, "at 12° from b": 2.42}, "birefringence_at_long_wavelengths": 0.055, "birefringence_at_589_nm": 0.071, "abbe_number": null, "onset_of_direct_absorption_at_1_per_μm_eV": 3.02, "onset_above_band_gap_eV": 0.55, "onset_of_direct_absorption_at_10_per_μm_eV": 4.28, "direct_absorption_at_589_nm_per_μm": 0, "efficiency_of_an_ideal_solar_cell_0.5_μm_thick_by_direct_absorption_percent": 4.6}, "structure": {"cell": {"a": 3.924, "b": 7.533, "c": 11.094, "alpha": 91.28, "beta": 91.25, "gamma": 90.41}, "sites": [["Y", "2i", 0.2307, 0.1287, 0.1784], ["Y", "2i", 0.2269, 0.7364, 0.5064], ["Y", "2i", 0.2633, 0.64, 0.1483], ["B", "2i", 0.3912, 0.0616, 0.6466], ["O", "2i", 0.2655, 0.1333, 0.5424], ["O", "2i", 0.277, 0.9006, 0.6865], ["O", "2i", 0.3182, 0.8625, 0.3021], ["S", "2i", 0.2376, 0.1257, 0.9178], ["S", "2i", 0.2511, 0.4425, 0.3601], ["S", "2i", 0.2528, 0.6164, 0.8954]], "relaxed_in": "r²SCAN", "starting_structure": "a guess, made by putting other elements into another crystal's structure, and relaxing or resizing it with learned potentials"}, "ground_state": {"method": "r²SCAN", "program": "dft", "energy_above_hull_meV_per_atom": 15, "magnetic_order": "none"}, "notes_on_the_results": {"notes": ["Every transition is moved up by 0.52 eV, which makes the least direct gap 2.49 eV, as in HSE06. The band gap in HSE06 is 2.47 eV, and without phonons nothing is absorbed between the two.", "The transition across r²SCAN's least direct gap, at Γ, is forbidden or nearly so: its Kane energy 2|p|²/m is under 0.01 eV. The first transition at that point whose mean Kane energy is 1 eV or more lies 1.52 eV higher.", "Direct absorption that is under 1 per μm, but can still matter in a thick piece, begins at the least direct gap of 2.49 eV.", "Some polarisation reaches 1 per μm at 2.98 eV, and at 3.34 eV all of them do, a spread of 0.36 eV. The first polarisation lies at 7° from b and the last nearly perpendicular to the ab plane, 89° apart.", "Up to 9 eV, the mean ε₂, smoothed, has a peak of 8.5 at 6.9 eV.", "The mean index rises by 0.0880 from 656 to 486 nm, for an Abbe number of 15.8, which doesn't count, since the crystal absorbs at or near those wavelengths.", "Sunlight (AM1.5G) offers 6.6 mA/cm² above the band gap of 2.47 eV, of which a film 500 nm thick on a mirror, with no reflection at its front, absorbs 2.3. With only the radiative loss of a perfect absorber with that gap, a film's efficiency would be 4.6%."]}, "run_times": {"this_property": ["HSE06 single point with band energies (20 atoms, 30 k-points, bands at 4 k-points): 28 s on 16 vCPUs (AMD EPYC).", "r²SCAN single point with independent-particle optics, 2 runs (20 atoms, 48 k-points): 12 s (1 k-point for the optics, 61 empty bands) and 3.5 min (97 empty bands) on 16 vCPUs (AMD EPYC).", "Together these used 67 vCPU-minutes."]}}